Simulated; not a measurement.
{"formula": "Ca4Cu3Si", "space_group": "Pmm2", "property": "optical response and colour of a metal", "method": {"name": "r²SCAN", "program": "dft", "known_error": "In our tests on 21 metals, its reflectance near 633 nm missed the measured one by 4 percentage points in the median, but by 19 to 28 in copper, TiN and AuAl₂, and in an earlier test by 38 in VN."}, "notes": ["The spectrum is that of independent particles, without local fields or spin–orbit coupling. The free electrons' damping isn't calculated, but taken as 0.1 eV. The transitions between bands are smeared by 0.1 eV, and their lifetimes, which would smooth peaks and dips, are left out.", "A reflectance is a flat surface's at normal incidence, and the colour is that of its mirror reflection in daylight. They and ε are means over polarisations. The film is free-standing and has that mean ε, and the sunlight is AM1.5G. The sphere is far smaller than the wavelength, and a value for a range is a mean over photon energy.", "r²SCAN puts the filled d bands of Cu too high, so any transitions from them begin too low, in a true metal by some tenths of an eV.", "The lowest plasmon is taken as the first energy at which ε₁ rises through zero with an ε₂ under 2, or under 5 if that zero is sharp. The strongest peak of energy loss can lie far higher. Over 8 eV ε₁ often grazes zero, so the plasmon can be many eV wide, and another zero could have counted. Its energy hasn't been tested against measurement."], "structure": {"cell": {"a": 4.234, "b": 4.41, "c": 10.268}, "sites": [["Ca", "1a", 0, 0, 0], ["Ca", "1b", 0, 0.5, 0.4964], ["Ca", "1c", 0.5, 0, 0.2838], ["Ca", "1d", 0.5, 0.5, 0.786], ["Cu", "1a", 0, 0, 0.6948], ["Cu", "1b", 0, 0.5, 0.1873], ["Cu", "1c", 0.5, 0, 0.5858], ["Si", "1d", 0.5, 0.5, 0.0902]], "relaxed_in": "r²SCAN", "starting_structure": "a calculated one from the Alexandria database"}, "values": {"unscreened_plasma_energy_of_free_electrons_eV": 3.33, "least_unscreened_plasma_energy_over_polarisations_eV": 2.01, "polarisation_of_plasmon_and_onset": "along a", "lowest_plasmon_eV": 10.89, "interband_onset_eV": null, "reflectance_percent": {"450 nm": 42, "550 nm": 52, "633 nm": 53, "650 nm": 55}, "permittivity_at_633_nm": {"ε1": -4.0, "ε2": 9.6}, "interband_ε2": {"0.5 eV": 56, "0.75 eV": 34, "1 eV": 22, "1.25 eV": 17, "1.5 eV": 17, "2 eV": 9.4, "3 eV": 7.0, "5 eV": 4.0}, "plasmonic_quality_−ε1/ε2_at_633_nm": 0.41, "colour_CIELAB": {"L*": 77, "a*": -2, "b*": 8, "C*": 9}, "sunlight_absorbed_by_an_opaque_piece_percent": 43, "daylight_through_a_10_nm_film_percent": 42, "width_of_hyperbolic_range_eV": 0.0, "absorption_of_a_small_sphere_in_water_um2_per_um3": {"400 to 700 nm": 31, "700 to 1350 nm": 7.9}, "mean_interband_ε2_from_800_to_2500_nm": 26}, "ground_state": {"method": "r²SCAN", "program": "dft", "energy_above_hull_meV_per_atom": 46, "magnetic_order": "none"}, "notes_on_the_results": {"notes": ["The free electrons' plasma energy is 3.33 eV (4.1 along a, 3.5 along b and 2.0 along c). The plasmon is given for light polarised along a, where the crystal conducts best. With the transitions between bands, the lowest plasmon lies at 10.89 eV, where that polarisation's ε₁ rises through zero and ε₂, with the free electrons' part, is 0.54.", "For light polarised along a, the ε₂ of the transitions between bands is already over 1 at 0.3 eV, the lowest energy that is looked at, so no onset is given. A clear window, in which it stays under 1 just above the plasmon, is looked for only where the plasmon lies under 5 eV.", "At 633 nm, by axis, ε is −10 + 8.3i along a, −1.5 + 8.0i along b and −0.09 + 13i along c. Depending on the polarisation, it reflects 71% along a, 43% along b and 46% along c, a contrast of 28 points.", "The absorption of a small sphere of it in water has no strong, clear peak between 0.5 and 5 eV, but rises to 104 μm² per μm³ by 5 eV. The sphere's plasmon needs ε₁ near −3.5 and a small ε₂.", "From 0.3 eV, the lowest energy that is looked at, to 1.53 eV, ε₁ is negative for one polarisation and positive for another, and that is the widest of several such stretches. But to count as hyperbolic it has to be larger in size than ε₂ in both, and no such range is 0.05 eV wide. Within that stretch it comes nearest at 0.51 eV, where ε is −84 + 98i along a, −52 + 48i along b and 17 + 41i along c."]}, "run_times": {"this_property": ["r²SCAN single point with independent-particle optics (8 atoms, 294 k-points, 147-point k-mesh for the optics, 126 bands, k·p interpolation between the k-points): 97 s on 4 vCPUs (AMD EPYC)."]}}